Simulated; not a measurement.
{"formula": "SrAl2Sb2O7", "space_group": "R32", "property": "infrared spectrum", "method": {"name": "r²SCAN, from the harmonic vibrations at Γ and the Born charges", "program": "dft", "known_error": "In our tests of r²SCAN on 200 measured infrared and Raman lines of 41 crystals, half of the frequencies were within 1.6% and nine in ten within 7%, soft ones worst, but no intensity was compared with a measurement."}, "notes": ["By symmetry, the optical modes are 5A1, seen in Raman spectra alone; 6A2, seen in infrared spectra alone; and 11E, seen in both Raman and infrared spectra.", "Only a few kinds of bond are examined in naming a mode's motion, so it may also stretch others.", "The lines are at their harmonic, transverse frequencies. Stability away from Γ wasn't calculated. Intensities are areas, averaged over directions and for a mole of the formula as it's written. A relative one has the largest as 100, and is null where symmetry forbids the line. Brackets give the direction of the field that is absorbed. Only the main shares of the kinetic energy are given.", "The values leave out spin–orbit coupling.", "The remaining notes are on the crystal's structure and ground state.", "The gap in r²SCAN is typically 20 to 30% too narrow, by our tests."], "structure": {"cell": {"a": 5.36, "c": 23.355}, "sites": [["Sr", "3a", 0, 0, 0], ["Al", "6c", 0, 0, 0.4263], ["Sb", "6c", 0, 0, 0.2214], ["O", "3b", 0, 0, 0.5], ["O", "18f", -0.0002, 0.613, 0.0672]], "relaxed_in": "r²SCAN", "starting_structure": "a calculated one, made by putting other elements into a structure from the Materials Project or the Crystallography Open Database and relaxing it with the learned potential PET-OMat"}, "values": {"infrared_active_lines": 17, "strongest_line_cm-1": 717, "its_intensity_km_per_mol": 2753, "total_intensity_km_per_mol": 7243, "highest_polar_longitudinal_frequency_cm-1": 1006, "lines": [{"frequency_cm-1": 53, "symmetry": "E (⊥ c)", "relative_intensity": 0, "raman_active": true, "kinetic_energy": "Sb 60%, O 30%"}, {"frequency_cm-1": 105, "symmetry": "E (⊥ c)", "relative_intensity": 0, "raman_active": true, "kinetic_energy": "O 47%, Sb 27%, Sr 25%"}, {"frequency_cm-1": 125, "symmetry": "E (⊥ c)", "relative_intensity": 11, "raman_active": true, "kinetic_energy": "Sr 57%, O 34%"}, {"frequency_cm-1": 127, "symmetry": "A1", "relative_intensity": null, "raman_active": true, "kinetic_energy": "Sb 87%"}, {"frequency_cm-1": 151, "symmetry": "A2 (∥ c)", "relative_intensity": 6, "raman_active": false, "kinetic_energy": "Sr 76%, O 16%"}, {"frequency_cm-1": 211, "symmetry": "A2 (∥ c)", "relative_intensity": 0, "raman_active": false, "kinetic_energy": "O 35%, Sb 34%, Al 29%"}, {"frequency_cm-1": 227, "symmetry": "E (⊥ c)", "relative_intensity": 5, "raman_active": true, "kinetic_energy": "O 76%, Sb 16%", "motion": "bends Al₂O₇ groups"}, {"frequency_cm-1": 248, "symmetry": "A2 (∥ c)", "relative_intensity": 0, "raman_active": false, "kinetic_energy": "O 73%, Al 23%"}, {"frequency_cm-1": 254, "symmetry": "E (⊥ c)", "relative_intensity": 1, "raman_active": true, "kinetic_energy": "O 86%", "motion": "bends Al₂O₇ groups"}, {"frequency_cm-1": 254, "symmetry": "A1", "relative_intensity": null, "raman_active": true, "kinetic_energy": "O 97%", "motion": "bends Al₂O₇ groups"}, {"frequency_cm-1": 360, "symmetry": "E (⊥ c)", "relative_intensity": 10, "raman_active": true, "kinetic_energy": "O 55%, Al 36%", "motion": "bends Al₂O₇ groups"}, {"frequency_cm-1": 383, "symmetry": "E (⊥ c)", "relative_intensity": 16, "raman_active": true, "kinetic_energy": "O 65%, Al 31%", "motion": "bends Al₂O₇ groups"}, {"frequency_cm-1": 436, "symmetry": "A1", "relative_intensity": null, "raman_active": true, "kinetic_energy": "Al 53%, O 44%", "motion": "stretches Al–O symmetrically"}, {"frequency_cm-1": 554, "symmetry": "E (⊥ c)", "relative_intensity": 15, "raman_active": true, "kinetic_energy": "O 77%", "motion": "bends Al₂O₇ groups"}, {"frequency_cm-1": 554, "symmetry": "A2 (∥ c)", "relative_intensity": 37, "raman_active": false, "kinetic_energy": "O 79%"}, {"frequency_cm-1": 568, "symmetry": "E (⊥ c)", "relative_intensity": 30, "raman_active": true, "kinetic_energy": "O 79%", "motion": "stretches Sb–O"}, {"frequency_cm-1": 680, "symmetry": "A1", "relative_intensity": null, "raman_active": true, "kinetic_energy": "O 58%, Al 36%", "motion": "bends Al₂O₇ groups"}, {"frequency_cm-1": 715, "symmetry": "E (⊥ c)", "relative_intensity": 13, "raman_active": true, "kinetic_energy": "O 64%, Al 36%", "motion": "stretches Al–O antisymmetrically"}, {"frequency_cm-1": 717, "symmetry": "E (⊥ c)", "relative_intensity": 100, "raman_active": true, "kinetic_energy": "O 65%, Al 35%", "motion": "stretches Al–O antisymmetrically"}, {"frequency_cm-1": 748, "symmetry": "A2 (∥ c)", "relative_intensity": 0, "raman_active": false, "kinetic_energy": "O 95%", "motion": "stretches Al–O symmetrically"}, {"frequency_cm-1": 758, "symmetry": "A1", "relative_intensity": null, "raman_active": true, "kinetic_energy": "O 87%", "motion": "stretches Al–O symmetrically"}, {"frequency_cm-1": 981, "symmetry": "A2 (∥ c)", "relative_intensity": 18, "raman_active": false, "kinetic_energy": "O 81%, Al 19%", "motion": "stretches Al–O antisymmetrically"}]}, "ground_state": {"method": "r²SCAN", "program": "dft", "energy_above_hull_meV_per_atom": 25, "magnetic_order": "none"}, "notes_on_the_results": {"notes": ["The Born charges, as means over directions and each element's atoms, are 2.65 for Sr, 2.59 for Al, 2.65 for Sb and −1.88 for O. A line's dipole needn't follow from the mean Born charges, since their principal values run from −2.85 to −1.07 for O."]}, "run_times": {"this_property": ["r²SCAN DFPT Γ-point phonons, permittivity and Born charges with their ground state (12 atoms, 49 k-points, further k-points of its own for the field's response): 29 s on 16 vCPUs (AMD EPYC)."]}}